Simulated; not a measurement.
{"material": "Ni(111) on YTaO₄(010) (M′-fergusonite structure)", "family": "metal films on oxides and halides", "design": {"metal": "Ni(111)", "substrate": "YTaO4(010)"}, "interface": "Ni(111) on YTaO₄(010) (M′-fergusonite structure)", "metal_structure": "fcc", "model": "A clean film on a clean face, at 0 K. It is strained to a common cell with at least six of its atoms to a layer, and never to a smaller one or a multiple of that, even where the two lattices match, so it usually meets the face at many different sites. The work of adhesion is the work to part them, or twice the metal's surface energy if that is less. The contact angle follows from it by the Young–Dupré equation.", "method": "r²SCAN+rVV10 with PAW at 450 eV, in the DFT code. The learned potential PET-MAD searched for the face's reconstruction and the film's placing, and DFT relaxed the lowest that it found, with the ceramic's lower half held and the film's outer layers rigid. There is no dipole correction. Each material's crystal and surface energy, and an insulator's band edges, were calculated once beforehand, and aren't among this design's timed runs.", "check_against_measurements": {"summary": "The work of adhesion was compared with published wetting, mostly read at second hand (Harding 1970, Ogino 1973, Li 1992, Gladkikh 2015, and others). Nearly all is of liquid drops, whose works were divided by 0.78, the median ratio of the liquids' measured tensions to the calculated surface energies. On 46 pairs, changes were 0.73 J/m² off, against 0.84 for predicting none, but changes of substrate alone were no better than predicting none, and Fe, Co and Ni on silica came out about 1 J/m² too low. So the least change is supported only for a change of metal. A single contact angle, fitted to all pairs, does better, at 0.60. Pairs that reacted in the laboratory were left out, though some are allowed here, such as Ti on MgO. The angle was not scored, and the height and the barrier are unchecked. Three pairs that were found later, on Y₂O₃ and BaTiO₃, were missed by 0.4 to 0.6 J/m², and leave those figures nearly as they are. Only 16 of the listed crystals were compared, so the rest are unchecked, as are films of Sb, Bi and compounds.", "properties": {"work of adhesion": {"bar": "missed, with an error in a change of 0.73 J/m² where at most 0.45 was allowed, and 73% of signs right where 80% were needed", "least_change_taken_as_resolved": "0.8 J/m²"}}, "failed": {"a work of adhesion's change between two substrates": "an error in a change of 0.68 J/m², against a bar of 0.45 and 0.60 for predicting no change"}}, "warnings": ["The pair was screened for reactions by a potential with no spin, which can miss this metal's.", "There is no Hubbard U, and no spin unless the metal is a magnet, so electrons that pass to the oxide's cations are poorly described."], "work_of_adhesion_J_per_m2": 1.0, "work_to_part_J_per_m2": 1.0, "work_to_part_before_sides_relax_J_per_m2": 1.26, "work_to_part_by_PET_MAD_J_per_m2": 0.78, "given_back_as_sides_relax_J_per_m2": {"film": 0.07, "ceramic": 0.19}, "contact_angle_degrees": 127, "metal_surface_energy_J_per_m2": 2.47, "ceramic_surface_energy_mean_of_both_faces_J_per_m2": 1.03, "first_layer_above_highest_ceramic_atom_angstrom": 2.03, "first_layer_to_nearest_ceramic_atom": {"Ni–O": {"least_angstrom": 1.99, "mean_angstrom": 2.56, "film_atoms": 10, "film_atoms_near_the_least": 4, "near_means_within_angstrom": 0.35}, "Ni–Y": {"least_angstrom": 2.86, "mean_angstrom": 3.45, "film_atoms": 10, "film_atoms_near_the_least": 3, "near_means_within_angstrom": 0.35}, "Ni–Ta": {"least_angstrom": 3.38, "mean_angstrom": 3.89, "film_atoms": 10, "film_atoms_near_the_least": 4, "near_means_within_angstrom": 0.35}}, "in_the_top_angstrom_of_a_cell_of_the_bare_face": "2 O and 1 Y", "area_angstrom2": 53.7, "film_principal_strains": [0.0413, -0.0096], "angle_as_laid_between_film_shortest_in_plane_bond_and_face_shortest_repeat_degrees": 0.0, "k_mesh": [5, 3, 1], "electron_barrier_with_HSE06_edges_eV": 1.26, "ceramic_HSE06_gap_on_its_mesh_eV": 5.75, "barrier_range_over_the_middle_atoms_eV": 0.2, "barrier_definition": "The bulk's HSE06 conduction edge, lined up on the electrostatic potential at the slab's middle atoms, less the slab's r²SCAN+rVV10 Fermi level. The range is the span of those atoms' line-ups. That span is between single sites of a thin, relaxed slab, and isn't the mean's error. In 173 test designs the innermost atoms alone moved the mean by at most about 0.25 eV.", "bulk_HSE06_and_r2SCAN_edges_seconds_on_16_CPUs": 59, "crystals": ["YTaO₄ is indexed in P2/c, with a = 5.103 Å, b = 5.430 Å, c = 5.291 Å, β = 96.4°, as DFT relaxed it. It started from the Crystallography Open Database's entry 1535553, which PET-MAD relaxed first."], "structure_relaxed_by_PET_MAD": {"cell_angstrom": [[-0.572, 5.071, 0.0], [-10.582, 0.0, 0.0], [0.0, 0.0, 28.927]], "elements": ["O", "O", "O", "O", "Y", "Y", "Ta", "Ta", "O", "O", "O", "O", "O", "O", "O", "O", "Ta", "Ta", "Y", "Y", "O", "O", "O", "O", "O", "O", "O", "O", "Y", "Y", "Ta", "Ta", "O", "O", "O", "O", "O", "O", "O", "O", "Ta", "Ta", "Y", "Y", "O", "O", "O", "O", "Ni", "Ni", "Ni", "Ni", "Ni", "Ni", "Ni", "Ni", "Ni", "Ni", "Ni", "Ni", "Ni", "Ni", "Ni", "Ni", "Ni", "Ni", "Ni", "Ni", "Ni", "Ni", "Ni", "Ni", "Ni", "Ni", "Ni", "Ni", "Ni", "Ni", "Ni", "Ni", "Ni", "Ni", "Ni", "Ni", "Ni", "Ni", "Ni", "Ni"], "positions_angstrom": [[-2.578, 1.443, 5.5], [-7.869, 1.443, 5.5], [-0.64, 3.627, 5.5], [-5.931, 3.627, 5.5], [-4.54, 5.07, 6.436], [-9.831, 5.07, 6.436], [-1.609, 2.535, 6.614], [-6.9, 2.535, 6.614], [-0.216, 1.318, 7.355], [-5.508, 1.318, 7.355], [-3.001, 3.753, 7.354], [-8.292, 3.753, 7.354], [-5.664, 3.702, 8.155], [-10.955, 3.702, 8.155], [-2.845, 1.368, 8.156], [-8.136, 1.368, 8.156], [-4.254, 2.535, 8.85], [-9.545, 2.535, 8.85], [-1.894, 5.07, 9.198], [-7.186, 5.07, 9.198], [-3.592, 3.793, 10.042], [-8.883, 3.793, 10.042], [-4.917, 1.277, 10.042], [-10.208, 1.277, 10.042], [-2.268, 1.269, 10.969], [-7.564, 1.273, 11.036], [-0.948, 3.8, 10.971], [-6.233, 3.793, 11.037], [-4.53, 5.074, 11.766], [-9.836, 5.063, 11.767], [-1.607, 2.533, 12.139], [-6.896, 2.532, 12.209], [-0.162, 1.404, 12.869], [-5.466, 1.364, 12.916], [-3.05, 3.66, 12.871], [-8.326, 3.697, 12.914], [-5.656, 3.732, 13.741], [-10.957, 3.805, 13.599], [-2.835, 1.258, 13.598], [-8.138, 1.327, 13.741], [-4.215, 2.502, 14.286], [-9.576, 2.559, 14.283], [-1.891, 5.066, 14.698], [-7.18, 5.066, 14.772], [-3.16, 3.429, 15.53], [-8.786, 3.69, 15.543], [-4.998, 1.365, 15.546], [-10.625, 1.623, 15.529], [-13.874, 8.17, 17.385], [-13.563, 5.589, 17.563], [-15.545, 4.067, 17.558], [-15.842, 6.553, 17.439], [-17.741, 5.076, 17.608], [-19.646, 3.608, 17.44], [-18.032, 7.615, 17.553], [-19.934, 6.087, 17.552], [-11.333, 4.568, 17.554], [-11.603, 7.07, 17.387], [-12.414, 8.252, 19.398], [-12.106, 5.774, 19.47], [-14.042, 4.234, 19.475], [-14.361, 6.801, 19.429], [-16.271, 5.266, 19.493], [-18.238, 3.721, 19.493], [-16.572, 7.779, 19.47], [-18.535, 6.275, 19.502], [-20.464, 4.727, 19.472], [-20.762, 7.304, 19.441], [-10.38, 3.408, 21.425], [-10.665, 5.943, 21.425], [-12.61, 4.422, 21.425], [-12.896, 6.957, 21.425], [-14.841, 5.436, 21.425], [-16.786, 3.915, 21.425], [-15.127, 7.971, 21.425], [-17.072, 6.45, 21.425], [-19.017, 4.929, 21.425], [-19.303, 7.464, 21.425], [-13.735, 8.14, 23.426], [-13.449, 5.605, 23.426], [-15.394, 4.084, 23.426], [-15.68, 6.619, 23.426], [-17.625, 5.098, 23.426], [-19.57, 3.577, 23.426], [-17.911, 7.633, 23.426], [-19.856, 6.112, 23.426], [-11.218, 4.591, 23.426], [-11.504, 7.126, 23.426]]}, "structure_relaxed_by_DFT": {"cell_angstrom": [[-0.572, 5.071, 0.0], [-10.582, 0.0, 0.0], [0.0, 0.0, 28.927]], "elements": ["O", "O", "O", "O", "Y", "Y", "Ta", "Ta", "O", "O", "O", "O", "O", "O", "O", "O", "Ta", "Ta", "Y", "Y", "O", "O", "O", "O", "O", "O", "O", "O", "Y", "Y", "Ta", "Ta", "O", "O", "O", "O", "O", "O", "O", "O", "Ta", "Ta", "Y", "Y", "O", "O", "O", "O", "Ni", "Ni", "Ni", "Ni", "Ni", "Ni", "Ni", "Ni", "Ni", "Ni", "Ni", "Ni", "Ni", "Ni", "Ni", "Ni", "Ni", "Ni", "Ni", "Ni", "Ni", "Ni", "Ni", "Ni", "Ni", "Ni", "Ni", "Ni", "Ni", "Ni", "Ni", "Ni", "Ni", "Ni", "Ni", "Ni", "Ni", "Ni", "Ni", "Ni"], "positions_angstrom": [[-2.578, 1.443, 5.5], [-7.869, 1.443, 5.5], [-0.64, 3.627, 5.5], [-5.931, 3.627, 5.5], [-4.54, 5.07, 6.436], [-9.831, 5.07, 6.436], [-1.609, 2.535, 6.614], [-6.9, 2.535, 6.614], [-0.216, 1.318, 7.355], [-5.508, 1.318, 7.355], [-3.001, 3.753, 7.354], [-8.292, 3.753, 7.354], [-5.664, 3.702, 8.155], [-10.955, 3.702, 8.155], [-2.845, 1.368, 8.156], [-8.136, 1.368, 8.156], [-4.254, 2.535, 8.85], [-9.545, 2.535, 8.85], [-1.894, 5.07, 9.198], [-7.186, 5.07, 9.198], [-3.592, 3.793, 10.042], [-8.883, 3.793, 10.042], [-4.917, 1.277, 10.042], [-10.208, 1.277, 10.042], [-2.274, 1.272, 10.944], [-7.566, 1.276, 10.995], [-0.941, 3.797, 10.945], [-6.232, 3.793, 10.995], [-4.534, 5.072, 11.781], [-9.835, 5.066, 11.782], [-1.607, 2.534, 12.135], [-6.898, 2.534, 12.189], [-0.158, 1.402, 12.828], [-5.458, 1.376, 12.859], [-3.056, 3.664, 12.826], [-8.34, 3.691, 12.857], [-5.673, 3.741, 13.687], [-10.982, 3.791, 13.582], [-2.818, 1.272, 13.578], [-8.121, 1.328, 13.687], [-4.221, 2.509, 14.258], [-9.573, 2.558, 14.26], [-1.894, 5.069, 14.71], [-7.182, 5.07, 14.761], [-3.186, 3.443, 15.492], [-8.783, 3.692, 15.487], [-5.012, 1.383, 15.491], [-10.585, 1.601, 15.496], [-13.852, 8.157, 17.401], [-13.55, 5.59, 17.58], [-15.533, 4.071, 17.575], [-15.815, 6.551, 17.452], [-17.731, 5.081, 17.62], [-19.645, 3.605, 17.454], [-18.023, 7.612, 17.571], [-19.92, 6.089, 17.572], [-11.332, 4.56, 17.584], [-11.598, 7.068, 17.414], [-12.4, 8.279, 19.446], [-12.118, 5.775, 19.502], [-14.056, 4.233, 19.498], [-14.344, 6.797, 19.455], [-16.273, 5.262, 19.516], [-18.237, 3.727, 19.518], [-16.565, 7.785, 19.497], [-18.533, 6.28, 19.523], [-20.469, 4.746, 19.502], [-20.757, 7.303, 19.469], [-10.394, 3.41, 21.472], [-10.68, 5.945, 21.472], [-12.624, 4.424, 21.472], [-12.91, 6.959, 21.472], [-14.855, 5.438, 21.472], [-16.8, 3.917, 21.472], [-15.141, 7.973, 21.472], [-17.086, 6.452, 21.472], [-19.031, 4.931, 21.472], [-19.317, 7.466, 21.472], [-13.749, 8.142, 23.474], [-13.463, 5.607, 23.474], [-15.408, 4.086, 23.474], [-15.694, 6.621, 23.474], [-17.639, 5.1, 23.474], [-19.584, 3.579, 23.474], [-17.925, 7.635, 23.474], [-19.87, 6.114, 23.474], [-11.232, 4.593, 23.474], [-11.518, 7.128, 23.474]]}, "run_times": ["search of a film's placings with PET-MAD (88 atoms): 129 s on 16 vCPUs (AMD EPYC).", "r²SCAN+rVV10 relaxation of a slab, 5 runs (40 to 88 atoms): 46 to 667 s each on 16 vCPUs (AMD EPYC).", "r²SCAN+rVV10 levels of a slab (88 atoms): 273 s on 16 vCPUs (Intel Xeon)."]}